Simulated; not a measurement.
{"formula": "Ba3HfZr2O9", "space_group": "P-3m1", "property": "lattice thermal conductivity", "of": {"temperature_K": 600}, "method": {"name": "the phonons' Boltzmann equation with three-phonon, four-phonon and isotope scattering, and wave-like tunnelling between branches, on forces from r²SCAN", "program": "The DFT code, phono3py 4.13 and FourPhonon 1.3, with our own scripts for the force constants", "known_error": "In our test of r²SCAN near 300 K on 7 crystals with such strongly damped phonons, it was typically a factor of 1.4 from the measured value, and mostly too low."}, "notes": ["Hf and Zr are ordered here on sites with like surroundings, over which a real sample may mix them at random. The conductivity is the ordered model's. Scattering by disorder is left out, so the disordered alloy's may be several times lower, above all where it mixes unlike masses.", "The conductivity is a mean over directions, for the perfect lattice as it is at 0 K, whether or not that survives to this temperature.", "The force constants were fitted to the forces in 84 randomly displaced supercells, with Born charges found by perturbation theory with r²SCAN.", "The strongest bonds set the cubic forces' share, which says little of a loosely held atom.", "The carriers' medians are weighted by the heat that each mode carries, and that of the free path needn't be the product of the other two. These medians follow whichever modes still carry the heat, so more scattering can raise them.", "Branches are counted from the lowest at each wavevector.", "The phonons' mesh has 567 wavevectors, and a listed mode's share of the heat is that of all its equivalent wavevectors together. The modes nearest Γ also stand for the longer waves that the mesh misses, so their shares, and those of the lowest frequencies, depend on the mesh. The four-phonon rates are sampled at random, so the lifetime and share of a mode that is scattered mostly that way can be far off.", "Tunnelling between branches is in the conductivity, and is left out of the shares of the heat and of the medians.", "An element's sites are numbered in the order in which the structure lists them.", "Wavevectors q are in the reciprocal axes of the conventional cell.", "The values leave out spin–orbit coupling.", "The remaining notes are on the crystal's structure and ground state.", "The gap in r²SCAN is typically 20 to 30% too narrow, by our tests."], "caution": "Some of these results are doubtful; see the notes after them.", "values": {"conductivity_W_per_m_K": 2.5, "conductivity_by_axis_W_per_m_K": {"a": 2.6, "b": 2.6, "c": 2.3}, "isotopically_pure_conductivity_W_per_m_K": 2.5, "conductivity_in_100_nm_grains_W_per_m_K": 2.3, "conductivity_by_axis_within_one_100_nm_grain_W_per_m_K": {"a": 2.3, "b": 2.3, "c": 2.2}, "frequency_below_which_heat_is_carried_in_100_nm_grains_cm-1": {"50%": 121, "90%": 312}, "percent_of_heat_by_the_lowest_three_branches_in_100_nm_grains": 35, "lattice_thermal_diffusivity_mm2_per_s": 0.94, "isochoric_heat_capacity_MJ_per_m3_K": 2.66, "heat_carriers": {"median_free_path_nm": 1.9, "median_speed_km_per_s": 3.1, "median_lifetime_ps": 0.8, "percent_of_heat_capacity_that_carries_half_the_heat": 5.2}, "frequency_below_which_heat_is_carried_cm-1": {"50%": 100, "90%": 301}, "percent_of_heat_by_frequency_cm-1": {"0 to 50": 29, "50 to 100": 21, "100 to 150": 18, "150 to 200": 8, "200 to 250": 7, "250 to 300": 8, "300 to 350": 6, "over 350": 5}, "percent_of_heat_by_branch": {"1": 13, "2": 13, "3": 17, "4": 1, "5": 1, "6": 2, "7 to 45": 54}, "modes_that_carry_the_most_heat": [{"branch": 3, "at": "q = (1/9, 0, 0)", "equivalent_wavevectors": 6, "frequency_cm-1": 46, "speed_km_per_s": 6.1, "lifetime_ps": 12, "percent_of_heat": 9.4}, {"branch": 2, "at": "q = (1/9, 0, 0)", "equivalent_wavevectors": 6, "frequency_cm-1": 28, "speed_km_per_s": 3.5, "lifetime_ps": 12, "percent_of_heat": 3.2}, {"branch": 1, "at": "q = (1/9, 0, 0)", "equivalent_wavevectors": 6, "frequency_cm-1": 27, "speed_km_per_s": 3.5, "lifetime_ps": 12, "percent_of_heat": 3.1}, {"branch": 3, "at": "q = (0, 1/9, 1/7)", "equivalent_wavevectors": 6, "frequency_cm-1": 62, "speed_km_per_s": 5.6, "lifetime_ps": 3.8, "percent_of_heat": 2.1}, {"branch": 1, "at": "q = (0, 1/9, 1/7)", "equivalent_wavevectors": 6, "frequency_cm-1": 34, "speed_km_per_s": 3.1, "lifetime_ps": 11, "percent_of_heat": 1.8}, {"branch": 2, "at": "q = (0, 1/9, 1/7)", "equivalent_wavevectors": 6, "frequency_cm-1": 34, "speed_km_per_s": 3.1, "lifetime_ps": 9.5, "percent_of_heat": 1.7}, {"branch": 3, "at": "q = (0, 0, 1/7)", "equivalent_wavevectors": 2, "frequency_cm-1": 42, "speed_km_per_s": 6.2, "lifetime_ps": 6.2, "percent_of_heat": 1.6}, {"branch": 1, "at": "q = (1/9, 0, 1/7)", "equivalent_wavevectors": 6, "frequency_cm-1": 35, "speed_km_per_s": 3.2, "lifetime_ps": 8.5, "percent_of_heat": 1.6}], "heat_capacity_weighted_anharmonic_linewidth_percent_of_frequency": 7.4, "cubic_forces_at_classical_thermal_displacements_percent_of_harmonic": 20, "four_phonon_percent_of_heat_carrying_phonons_scattering": 26, "tunnelling_percent_of_conductivity": 30}, "structure": {"cell": {"a": 5.934, "c": 7.267}, "sites": [["Ba", "1a", 0, 0, 0], ["Ba", "2d", "1/3", "2/3", 0.3331], ["Hf", "1b", 0, 0, 0.5], ["Zr", "2d", "1/3", "2/3", 0.8323], ["O", "3e", 0.5, 0, 0], ["O", "6i", 0.166, 0.834, 0.6657]], "relaxed_in": "r²SCAN", "starting_structure": "a calculated one from the Alexandria database"}, "ground_state": {"method": "r²SCAN", "program": "dft", "energy_above_hull_meV_per_atom": 0, "magnetic_order": "none"}, "notes_on_the_results": {"notes": ["The conductivity would be 34% higher without four-phonon scattering, and 2% lower in the relaxation-time approximation.", "Our own correction for the longest sound waves, which phono3py's mesh samples poorly, gives 8% of the conductivity.", "The grains' walls are taken to scatter every phonon. The conductivity in grains includes 0.76 W/(m K) of tunnelling, which was calculated again with the walls' scattering added to the modes' widths. The values by axis within one grain include tunnelling.", "Tunnelling isn't calculated again for the mean values without four-phonon scattering and with one isotope of each element, but is held at 0.76 W/(m K).", "By the fitted force constants, the lowest optical mode at Γ is 88 cm⁻¹, moving the atoms mostly along c, with 90% of its kinetic energy on Ba (49% on Ba1 and 42% on Ba2); and the lowest mode of the waves that double the cell, at A, is 30 cm⁻¹, moving the atoms mostly perpendicular to c, with 100% of its kinetic energy on O (66% on O2 and 34% on O1). Under 40 cm⁻¹ the fit can be off by tens of cm⁻¹, and can hide a weak instability. A mode can be low because its atoms are heavy, so these shares needn't show which atom is held most loosely.", "At 600 K its phonons are strongly damped. Heat then also shifts their frequencies, which is left out, and can change the value by a third or more.", "A separate calculation of its harmonic spectrum, by frozen waves, found no imaginary mode at its own wavevectors."]}, "run_times": {"this_property": ["Drawing of randomly displaced supercells: 2 s on 4 vCPUs (AMD EPYC).", "r²SCAN single point, 50 runs: from 9 s (45 atoms, 12 k-points) to 17 s (75 atoms, 4 k-points) on 16 vCPUs (AMD EPYC), summing to 9.7 min.", "r²SCAN single point, 38 runs: from 13 s (45 atoms, 4 k-points) to 26 s (45 atoms, 2×2×2 k-mesh) on 4 vCPUs (AMD EPYC), summing to 12 min.", "r²SCAN DFPT permittivity and Born charges with their ground state (15 atoms, 4×4×4 k-mesh, further k-points of its own for the field's response): 17 s on 16 vCPUs (AMD EPYC).", "phono3py and FourPhonon, phonon Boltzmann transport with three-phonon scattering and randomly sampled four-phonon processes, after a fit of force constants to given forces (15 atoms, 567 three-phonon q-points): 3.6 min on 16 vCPUs (Intel Xeon).", "Together these used 4.5 vCPU-hours."]}}